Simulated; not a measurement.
{"formula": "Sc2MgFe", "space_group": "P4/mmm", "property": "orbital make-up of the electronic states", "method": {"name": "r²SCAN, with Löwdin's projections of the states", "program": "our DFT code", "known_error": "In our tests on 61 crystals, our DFT code and VASP agreed within 0.05 eV on a centre and 1 point on a share nine times in ten, but another choice of orbitals often changes a share by 10 to 60% of itself, and typically moves a centre by 0.1 eV, or by 0.3 for an early metal's d and 0.7 for a metal's p."}, "notes": ["Our DFT code projects the states on free atoms' orbitals, made orthogonal by Löwdin's method, and our own script averages over energy, so counts and shares are approximate.", "A shell's centre is the mean energy of the middle 80% of its filled states, over all its element's atoms, and its marks are the means around their 10% and 90% points. Its count includes its share of the bonds, so a formally empty shell has one too.", "Energies are from the Fermi level, and states are counted down to −12 eV, or −17 for Sc 3d. A shell may have gaps between its marks, so its centre is a mean and needn't be a level. Weight in a distant band can pull a mark far out, and the centre too.", "Densities of states are of both spins, and are converged to about 5%, except beside narrow peaks and in dips. Those at the Fermi level are averaged over about 0.1 eV, so beside a steep edge they take in its tail.", "The rest of the states lies in shells that aren't named, such as most elements' outer s, or in no orbital, as between the atoms. Most metals' empty p shells aren't projected on, so their neighbours' counts and shares take in part of that weight.", "The d shell of Sc is wide enough to take in part of the neighbours' states, so its weight in the filled states and at the Fermi level can be too high.", "The remaining notes are on the crystal's structure and ground state.", "r²SCAN puts the magnetic metals Cr, Fe and Co too low in energy beside many of their compounds, so one that has been made can seem unstable, most of all where that element is among its competing phases.", "r²SCAN can give a metal moments that are too large, or that the real one lacks, and can choose the wrong order."], "values": {"filled_shells": {"Sc 3d": {"electrons_per_atom": 2.0, "centre_eV": -1.32, "lower_mark_eV": -2.9, "upper_mark_eV": -0.2}, "Fe 3d": {"electrons_per_atom": 6.9, "centre_eV": -1.8, "lower_mark_eV": -2.9, "upper_mark_eV": -0.3}}, "states_at_the_fermi_level_per_eV_per_atom": 0.77, "mean_states_per_eV_per_atom_in_ranges_from_the_fermi_level": {"−1.5 to 0 eV": 1.04, "−0.3 to 0 eV": 1.2, "0 to 0.3 eV": 0.69, "0 to 1.5 eV": 0.76}, "shares_at_the_fermi_level_percent": {"Sc 3d": 40, "Fe 3d": 39, "the rest": 20}, "states_at_the_fermi_level_per_eV_per_atom_of_its_element": {"Sc 3d": 0.62, "Fe 3d": 1.2}}, "structure": {"cell": {"a": 3.234, "c": 7.686}, "sites": [["Sc", "2g", 0, 0, 0.302], ["Mg", "1c", 0.5, 0.5, 0], ["Fe", "1d", 0.5, 0.5, 0.5]], "relaxed_in": "r²SCAN", "starting_structure": "a calculated one from the Alexandria database"}, "ground_state": {"method": "r²SCAN", "program": "our DFT code", "energy_above_hull_meV_per_atom": 48, "magnetic_order": "ferromagnetic"}, "notes_on_the_results": {"notes": ["Within 1.5 eV of the Fermi level the density of states, per eV and atom and averaged over about 0.1 eV, is highest (1.54) at the upper end of that range. Within 1.5 eV of the Fermi level it is lowest (0.58) at +0.40 eV."]}, "run_times": {"this_property": ["Our DFT code, r²SCAN single point with density of states (4 atoms, 605 k-points, 3,600-point k-mesh for the density of states, spin-polarised): 52 s on 4 vCPUs (AMD EPYC).", "Our DFT code, r²SCAN single point with density of states (4 atoms, 2,023 k-points, 3,600-point k-mesh for the density of states, spin-polarised): 29 s on 16 vCPUs (AMD EPYC).", "Together these used 11 vCPU-minutes."]}}